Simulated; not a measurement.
{"reaction": "GeH3 → GeH2 + H", "what": "Loss of H from germanium trihydride as a radical, in the gas", "about": "Each species is calculated as one uncharged molecule in vacuum, in its lowest form found, whatever its form in a real solid, liquid or vapour. Molecules are chosen to fill series, and some have never been made.", "series": ["Loss of H from MH3 as a radical, in the gas", "Loss of X from GeX3 as a radical, in the gas", "Loss of H from GeHₙ as a radical, in the gas"], "method": {"program": "The DFT code, in Gaussian basis sets, with all electrons and scalar relativity (X2C).", "structures": "Shapes, conformers and spins were searched with the learned potential OrbMol-v2. The lowest few of each spin were then relaxed in PBE0-D3(BJ), which also gave the harmonic vibrations. That used x2c-TZVPPall on C and H, and the energies' basis on other atoms.", "energies": "Single points on those structures, each with a search for lower electronic states, in x2c-TZVPPall (quadruple zeta from K on) with added diffuse functions, and with no counterpoise correction. Open shells are unrestricted, and so is a singlet where that lowers it. Each species has the spin that is lowest in ωB97M-V, which is the main method. ωB97M(2) is a double hybrid.", "CCSD(T)": "On restricted Hartree–Fock orbitals, in x2c-TZVPPall, plus MP2's change on going to x2c-QZVPPall with added diffuse functions. Hf to Hg instead have cc-pwCVTZ-PP and cc-pwCVQZ-PP, with core potentials. The valence is correlated, with any shells just under it, and the rest is frozen. It isn't extrapolated to a complete basis.", "thermal_terms": "An ideal gas at 1 bar, of rigid rotors with PBE0-D3(BJ)'s unscaled harmonic vibrations. The entropy of modes under about 100 cm⁻¹ is damped by Grimme's formula. Only one conformer counts, so entropies and free energies of floppy molecules are rough. All the methods share these terms, and the spin–orbit shift.", "charges_and_bond_orders": "Intrinsic charges and spin populations come from the DFT code's own form of intrinsic atomic orbitals, and bond orders are Wiberg–Mayer indices in similar orbitals.", "spin_orbit_coupling": "Only degenerate radicals' first-order lowering is counted, from their PBE0 orbitals, or for a free atom from the DFT code's built-in PBE atom."}, "check_against_measurements": "On 36 measured main-group bond enthalpies (nearly all to H, halogens or alkyls, and none of them to Ga or In), ωB97M-V is off by a mean of 10 kJ/mol (3.1%), and passes the marks that were set beforehand. Its changes between like molecules are 18% off, and 40 of the 40 clear ones have the right sign. The other methods' mean errors are PBE0-D3(BJ) 4.7% on 39, r²SCAN-D4 5.4% on 39, ωB97M(2) 3.3%, CCSD(T) 3.3% on 38. Cases that the two ωB97M functionals were probably fitted to don't count for those.", "check_of_the_search": "Of 139 random reactions that were searched again, with 2.5 times the effort and other random starts, 0 of 263 species and 2 of 32 saddles came out over 4 kJ/mol lower. The largest fall in a barrier was 41 kJ/mol (13%). The reaction enthalpies moved by a mean of 0.1 kJ/mol (0.04%). That leaves out 1 whose repeat hadn't ended.", "products_less_reactants": {"enthalpy_at_298_K_kJ_per_mol": {"ωB97M-V": 237.7, "PBE0-D3(BJ)": 245.2, "r²SCAN-D4": 260.9, "ωB97M(2)": 242.8, "CCSD(T)": 239.8}, "agreement": "The 5 values agree on its sign. They span 23 kJ/mol, or 10% of ωB97M-V's.", "its_parts_kJ_per_mol": {"ωB97M-V electronic energy": 256.1, "spin–orbit shift": 0.0, "PBE0-D3(BJ) zero-point energy": -24.2, "heating to 298 K": 5.7}, "PBE0-D3(BJ)_entropy_at_298_K_J_per_mol_K": 105, "ωB97M-V_Gibbs_energy_at_1_bar_kJ_per_mol": {"298 K": 206, "500 K": 184, "700 K": 162}, "D3(BJ)_dispersion's_part_of_PBE0's_value_kJ_per_mol": 1.0}, "the_broken_bond_in_PBE0-D3(BJ)": {"ligand": "H", "distances_Å": {"Ge–H": 1.531}, "bond_order": 0.98, "relaxed_force_constant_N_per_m": 261, "ligand's_intrinsic_charge_e": -0.07, "ligand's_Bader_charge_e": -0.33, "electronic_energy_to_part_the_unrelaxed_fragments_kJ_per_mol": 290, "their_relaxation_afterwards_kJ_per_mol": {"the rest": -28, "the ligand": 0}}, "ceilings_on_the_rate": {"method": "A rough ceiling, as no path was searched: the equilibrium constant, times the rate at which the two products would rejoin if every collision of hard spheres 5 Å across did so, and at most kT/h. A barrier to rejoining, a change of spin or the need to line up makes the real rate lower, perhaps by powers of ten. It's the forward rate alone, in the high-pressure limit, so a small molecule at a reactor's pressure can be far slower, and a surface far faster. The rates aren't checked against measurements, and an error of 10 kJ/mol changes one 8-fold at 300 °C. The methods share their entropies, whose error can be tenfold too, and isn't in the spread.", "200 °C": {"log10_of_the_rate_per_s": {"ωB97M-V": -10.1, "PBE0-D3(BJ)": -10.9, "r²SCAN-D4": -12.7, "ωB97M(2)": -10.7, "CCSD(T)": -10.3}, "spread_across_methods_in_powers_of_ten": 2.6, "in_ωB97M-V": {"set_by": "the products' parting", "ΔH_kJ_per_mol": 240, "log10_of_the_prefactor_of_exp(−ΔH/RT)_per_s": 16.4}}, "300 °C": {"log10_of_the_rate_per_s": {"ωB97M-V": -5.5, "PBE0-D3(BJ)": -6.2, "r²SCAN-D4": -7.6, "ωB97M(2)": -6.0, "CCSD(T)": -5.7}, "spread_across_methods_in_powers_of_ten": 2.1, "in_ωB97M-V": {"set_by": "the products' parting", "ΔH_kJ_per_mol": 241, "log10_of_the_prefactor_of_exp(−ΔH/RT)_per_s": 16.4}}, "400 °C": {"log10_of_the_rate_per_s": {"ωB97M-V": -2.3, "PBE0-D3(BJ)": -2.9, "r²SCAN-D4": -4.1, "ωB97M(2)": -2.7, "CCSD(T)": -2.4}, "spread_across_methods_in_powers_of_ten": 1.8, "in_ωB97M-V": {"set_by": "the products' parting", "ΔH_kJ_per_mol": 241, "log10_of_the_prefactor_of_exp(−ΔH/RT)_per_s": 16.5}}}, "species": [{"species": "GeH3", "name": "germanium trihydride", "formula": "H3Ge", "spin": "doublet", "⟨S²⟩_in_ωB97M-V": 0.751, "starts_relaxed": {"by the learned potential": 16, "by DFT, until clearly higher": 3}, "in_PBE0-D3(BJ)": {"bonds_to_the_centre": [{"ligand": "H", "count": 3, "distances_Å": {"Ge–H": 1.531}, "bond_order": 0.98, "relaxed_force_constant_N_per_m": 261, "ligand's_intrinsic_charge_e": -0.07}], "angles_degrees": {"H–Ge–H": [111]}, "centre's_charge_e": {"intrinsic": 0.21, "Bader": 0.98}, "centre's_intrinsic_spin_population": 0.97, "dipole_moment_D": 0.02, "highest_filled_level_eV": -6.28, "orbital_gap_eV": 3.5, "zero_point_energy_kJ_per_mol": 52.6, "entropy_at_298_K_J_per_mol_K": 230, "strongest_harmonic_infrared_bands_[cm⁻¹,km/mol]": [[697, 41], [858, 100], [2096, 14], [2142, 283]], "atoms_Å": "Ge 0.000 0.000 0.000; H -1.111 -0.764 -0.724; H 1.319 -0.076 -0.774; H -0.406 1.453 0.260"}}, {"species": "GeH2", "name": "germylene", "formula": "H2Ge", "spin": "singlet", "spins_tried": ["singlet", "triplet"], "starts_relaxed": {"by the learned potential": 18, "by DFT, until clearly higher": 6}, "in_PBE0-D3(BJ)": {"bonds_to_the_centre": [{"ligand": "H", "count": 2, "distances_Å": {"Ge–H": 1.589}, "bond_order": 0.99, "relaxed_force_constant_N_per_m": 214, "ligand's_intrinsic_charge_e": -0.1}], "angles_degrees": {"H–Ge–H": [91]}, "centre's_charge_e": {"intrinsic": 0.2, "Bader": 0.81}, "dipole_moment_D": 0.24, "highest_filled_level_eV": -6.96, "orbital_gap_eV": 3.93, "zero_point_energy_kJ_per_mol": 28.4, "entropy_at_298_K_J_per_mol_K": 220, "strongest_harmonic_infrared_bands_[cm⁻¹,km/mol]": [[932, 56], [1906, 318], [1917, 357]], "atoms_Å": "Ge 0.000 0.000 0.000; H 1.074 0.072 -1.170; H 0.936 -0.985 0.825"}}, {"species": "H", "name": "hydrogen atom", "formula": "H", "smiles": "[H]", "spin": "doublet", "⟨S²⟩_in_ωB97M-V": 0.75}], "run_times": ["search over shapes, conformers and spins, with the learned potential OrbMol-v2, 2 runs (3 to 4 atoms): 13 to 16 s each on 4 vCPUs (AMD EPYC, Intel Xeon).", "PBE0-D3(BJ) relaxations and vibrations, in the DFT code, 3 runs (1 to 4 atoms): 4 to 29 s each on 4 vCPUs (AMD EPYC, Intel Xeon).", "single points in four functionals, with PBE0's charges and bond orders, in the DFT code, 3 runs (1 to 4 atoms): 7 to 13 s each on 4 vCPUs (AMD EPYC, Intel Xeon).", "CCSD(T) in a triple-zeta basis, and MP2 in a quadruple-zeta one, in the DFT code, 3 runs (1 to 4 atoms): 2 to 5 s each on 4 vCPUs (AMD EPYC).", "PBE0-D3(BJ) single points of the two unrelaxed fragments, in the DFT code (3 atoms): 13 s on 4 vCPUs (AMD EPYC)."]}